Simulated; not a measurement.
{"formula": "Th6CCl15", "space_group": "Im-3m", "property": "a calculation that gave no result", "of": {"calculation": "magnetocrystalline anisotropy", "settings": {"functional": "r2SCAN", "self-consistent": false}}, "method": {"name": "magnetocrystalline anisotropy, for the crystal as relaxed in r²SCAN+rVV10", "program": "dft"}, "notes": ["The remaining notes are on the crystal's structure and ground state.", "Without a U, r²SCAN+rVV10 can turn an insulating oxide or halide with moments into a metal.", "r²SCAN+rVV10 can give a metal moments that are too large, or that the real one lacks, and can choose the wrong order."], "caution": "The crystal's structure or ground state is in some doubt; see the notes after the results.", "structure": {"cell": {"a": 10.837}, "sites": [["Th", "12e", 0.2414, 0, 0], ["C", "2a", 0, 0, 0], ["Cl", "6b", 0, 0.5, 0.5], ["Cl", "24h", 0, 0.255, 0.255]], "relaxed_in": "r²SCAN+rVV10", "starting_structure": "a calculated one from the Alexandria database"}, "ground_state": {"method": "r²SCAN+rVV10", "program": "dft", "energy_above_hull_meV_per_atom": 49, "magnetic_order": "ferromagnetic", "kind_of_order_is_decided_in_this_method": false}, "notes_on_the_results": {"notes": ["No orbital moments are given, since the spins' response to spin–orbit coupling could not be solved. By its cubic symmetry the crystal has no anisotropy of second order.", "The remaining notes are on the crystal's structure and ground state.", "The magnetic order is undecided, since a rougher run with opposed spins, which are slight within the atomic spheres, ended near or below parallel spins and wasn't followed up.", "The ground state's Fermi level lies less than 0.1 eV below a gap of about 0.5 eV, with 1 hole between them for every 22 atoms.", "Spin–orbit coupling takes the ground state's density of states at the Fermi level from 0.53 to 0.23 per eV per atom. So large a change may come from a sharp peak, and is then unreliable."]}, "run_times": {"this_calculation": ["r²SCAN single point with force-theorem magnetic anisotropy, stopped by an error (22 atoms, 4×4×4 k-mesh, spin-polarised): 66 s on 16 vCPUs (Intel Xeon)."]}}